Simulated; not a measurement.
{"formula": "SrCaCr2O8", "space_group": "I-4m2", "property": "large polarons", "method": {"name": "r²SCAN, by Fröhlich's model and Feynman's solution of it, from the band masses, the Born charges and the vibrations at Γ", "program": "dft", "known_error": "In our tests on six simple semiconductors and halides, the electrons' coupling lay within 20% of the value that follows from measurements in five (listed by Devreese, arXiv:cond-mat/0004497) and was half of it in CuCl (whose measured phonon we took from memory), and holes, edges of d or f bands and compounds of Pb, Bi or Po weren't tested."}, "notes": ["Masses are in electron masses, at the polar phonons' energy from each band edge, and α is the Fröhlich coupling. The model leaves out short-range forces, which can trap a carrier whatever its α.", "The remaining notes are on the crystal's structure and ground state.", "In a chromate or an alkali metal's vanadate, the gap in r²SCAN can be too wide, as four were by 15 to 23% in our tests."], "caution": "Some of these results are doubtful; see the notes after them.", "structure": {"cell": {"a": 7.393, "c": 6.391}, "sites": [["Sr", "2a", 0, 0, 0], ["Ca", "2c", 0, 0.5, 0.25], ["Cr", "2b", 0, 0, 0.5], ["Cr", "2d", 0, 0.5, 0.75], ["O", "8i", 0.1786, 0, 0.653], ["O", "8i", 0.3262, 0, 0.0911]], "relaxed_in": "r²SCAN", "starting_structure": "a calculated one from the Alexandria database"}, "values": {"electron_frohlich_coupling": 3.83, "electron_polaron_binding_meV": 196, "electron_polaron_mass_m_e": 3.5, "hole_frohlich_coupling": 7.59, "hole_polaron_binding_meV": null, "hole_polaron_mass_m_e": null, "mean_longitudinal_polar_phonon_meV": 49}, "ground_state": {"method": "r²SCAN", "program": "dft", "energy_above_hull_meV_per_atom": 16, "magnetic_order": "none"}, "notes_on_the_results": {"notes": ["ε∞ is 3.28 and ε₀ is 8.06, and 1/ε∞ − 1/ε₀, as a mean over directions, is 0.180. The longitudinal polar modes that screen most lie between 26 and 125 meV. One mean stands for them only roughly.", "Electrons, at Γ: the conductivity mass is 1.5, and α uses ⟨√m⟩² = 1.5. Summed over the polar modes, α is 3.83, and with a mean phonon of 49 meV the length √(ħ/2mω) is 7.4 Å. The polaron is bound by 196 meV, and its mass is 3.5.", "Holes, at Γ: the conductivity mass is 5.2, and α uses ⟨√m⟩² = 5.8. Summed over the polar modes, α is 7.59, and with a mean phonon of 49 meV the length √(ħ/2mω) is 3.7 Å. The polaron is bound by 443 meV, and its mass is 320. With the band's anisotropy, the coupling is taken to add to the polaron's mass as α = 8.98 would in a round band. By direction and band, the masses run from about 3.5 to 14 or more, so one mass stands for them only roughly. The polaron's binding and mass count as no value, since so strongly coupled a carrier may well trap itself and hop, which a large polaron's model doesn't describe."]}, "run_times": {"this_property": ["r²SCAN DFPT Γ-point phonons, permittivity and Born charges with their ground state (12 atoms, 5×5×5 k-mesh, further k-points of its own for the field's response): 27 s on 16 vCPUs (AMD EPYC).", "r²SCAN single point with band energies (12 atoms, 45 k-points, bands at 49 k-points): 17 s on 4 vCPUs (AMD EPYC).", "Together these used 8.3 vCPU-minutes."]}}